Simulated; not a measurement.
{"formula": "LiFe2F6", "space_group": "P4_2/mnm", "property": "band gap and magnetic moments under pressure", "method": {"name": "r²SCAN+U (U = 2.5 eV on Fe), from cells of slightly less and more volume with the shape and atoms relaxed, at 0 K", "program": "dft", "known_error": "In our tests of r²SCAN on nine mostly stiff crystals without moments, the gap's dE/d ln V was on average 1.0 eV from the measured one and its dE/dP 7 meV per GPa, though a soft crystal's error per GPa can be many times that, and those tests say nothing of a magnet's slopes."}, "notes": ["The remaining notes are on the crystal's structure and ground state.", "A measured crystal that otherwise matches it is reported with a distortion to a lower symmetry, which the calculated one lacks.", "A real form can lie above another if it is made at high pressure or temperature. DFT can also misrank two forms, as r²SCAN puts rutile above anatase, and hcp Co above bcc.", "In our tests on five chlorides and bromides, the gap in r²SCAN with a U was up to 1.5 eV too narrow. We have tested no fluoride, whose gap may be several eV too narrow.", "r²SCAN+U can choose the wrong magnetic order, or give one to a crystal that really has none."], "values": {"gap_slope_with_pressure_meV_per_GPa": 22.3, "gap_slope_with_log_volume_eV": -1.96, "least_direct_gap_slope_with_log_volume_eV": -2.01, "log_moment_slope_with_log_volume": 0.02, "hydrostatic_bulk_modulus_GPa": 88.1}, "structure": {"cell": {"a": 4.67, "c": 9.103}, "sites": [["Li", "2a", 0, 0, 0], ["Fe", "4e", 0, 0, 0.3373], ["F", "4f", 0.2951, 0.2951, 0], ["F", "8j", 0.2984, 0.2984, 0.3308]], "relaxed_in": "r²SCAN+U (U = 2.5 eV on Fe)", "starting_structure": "a calculated one from the Materials Project"}, "ground_state": {"method": "r²SCAN+U", "program": "dft", "energy_above_hull_meV_per_atom": 14, "band_gap_eV": 0.33, "magnetic_order": "antiferromagnetic"}, "notes_on_the_results": {"notes": ["With 1% less and more volume (steps of 0.01 in ln V), and the shape and atoms relaxed, in the same magnetic order, the pressure changes by +0.91 and −0.86 GPa, which is a bulk modulus of 88.1 GPa. Each 1% of volume changes a by 0.32% and c by 0.36%.", "The r²SCAN+U gap changes by +20 meV when squeezed and by −20 meV when stretched, so dE/d ln V is −1.96 eV and dE/dP is 22.3 meV per GPa.", "The least direct gap changes by +20 meV when squeezed and by −20 meV when stretched, so its dE/d ln V is −2.01 eV and its dE/dP is 22.9 meV per GPa.", "The integral of the spin density's size, which is 0.97 μB per atom, changes by −0.02% when squeezed and by +0.02% when stretched, so d ln m/d ln V is 0.02.", "The remaining notes are on the crystal's structure and ground state.", "The crystal lies 14 meV per atom above another structure of this formula, a measured one (COD 1000239) in space group P4_2nm."]}, "run_times": {"this_property": ["r²SCAN+U relaxation in a fixed cell, 5 runs (18 atoms, 192 k-points, spin-polarised): from 9 s (1 step) to 42 s (4 steps) on 16 vCPUs, summing to 1.8 min.", "r²SCAN+U single point with band energies, 3 runs (18 atoms, 192 k-points, bands at 45 k-points, spin-polarised): 8 to 19 s each on 16 vCPUs, summing to 42 s.", "Together these used 40 vCPU-minutes."]}}